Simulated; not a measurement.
{"formula": "SbAs", "space_group": "P2_13", "property": "refractive index and optical absorption", "method": {"name": "r²SCAN+rVV10 by independent particles, moved to HSE06's gap, without excitons, local fields, phonons or spin–orbit coupling", "program": "dft", "known_error": "In our tests on 54 crystals with direct gaps over 1.2 eV, it missed the refractive index measured below the gap by 3% on average, while Abbe numbers were about a quarter too high, and absorption near the edge was often only half the measured."}, "notes": ["If p, d or f levels of Sb form a band edge, spin–orbit coupling mixes them, which can brighten a weak or forbidden transition, though not one that parity forbids.", "Coordinates of k are in the reciprocal axes of the conventional cell.", "The remaining notes are on the crystal's structure and ground state.", "Without spin–orbit coupling, a narrow gap in r²SCAN+rVV10 of a compound of Sb, Te, Hg or Tl can be too wide as well as too narrow."], "caution": "Some of these results are doubtful; see the notes after them.", "values": {"refractive_index_at_long_wavelengths": 4.65, "electronic_permittivity": 21.6, "refractive_index_at_589_nm": 5.33, "abbe_number": null, "onset_of_direct_absorption_at_1_per_μm_eV": 1.44, "onset_above_band_gap_eV": 0.6, "onset_of_direct_absorption_at_10_per_μm_eV": 1.51, "direct_absorption_at_589_nm_per_μm": 79, "efficiency_of_an_ideal_solar_cell_0.5_μm_thick_by_direct_absorption_percent": 18.3}, "measured": ["Measured on SbAs (alloy, R3m): electronic permittivity 41.6 (Drude fit to room-temperature infrared reflectivity)."], "structure": {"cell": {"a": 6.083}, "sites": [["Sb", "4a", 0.2769, 0.2769, 0.2769], ["As", "4a", 0.787, 0.787, 0.787]], "relaxed_in": "r²SCAN+rVV10", "starting_structure": "a calculated one from the Alexandria database"}, "ground_state": {"method": "r²SCAN+rVV10", "program": "dft", "energy_above_hull_meV_per_atom": 50, "magnetic_order": "none"}, "notes_on_the_results": {"notes": ["Every transition is moved up by 0.26 eV, which makes the least direct gap 0.89 eV, as in HSE06. The band gap in HSE06 is 0.84 eV, and without phonons nothing is absorbed between the two.", "The transition across r²SCAN+rVV10's least direct gap, at a point near k = (0.39, 0, 0), is weak: its Kane energy 2|p|²/m is 0.02 eV, as a mean over polarisations. The first transition at that point whose mean Kane energy is 1 eV or more lies 1.35 eV higher.", "Direct absorption that is under 1 per μm, but can still matter in a thick piece, begins at the least direct gap of 0.89 eV.", "Up to 8 eV, the mean ε₂, smoothed by 0.1 eV, has peaks of 37 at 2.1 eV and 25 at 3.4 eV.", "Light of 589 nm lies above the direct gap, so the index there is the real part of a complex one, which we haven't tested and which can change fast with the wavelength. The index doesn't rise from 656 nm to 486, where it is 5.87 and 3.24, so it has no Abbe number.", "Sunlight (AM1.5G) offers 52.5 mA/cm² above the band gap of 0.84 eV, of which a film 500 nm thick on a mirror, with no reflection at its front, absorbs 36.4. With only the radiative loss of a perfect absorber with that gap, a film's efficiency would be 18.3%.", "The onsets share the error of HSE06's gap. In our tests on 27 semiconductors to which it gave under 1 eV, HSE06 missed the measured gap by 0.2 eV on average.", "The remaining notes are on the crystal's structure and ground state.", "The crystal lies 50 meV per atom above another structure of this formula, one from the Materials Project in space group R3m."]}, "run_times": {"this_property": ["HSE06 single point with band energies, 2 runs (8 atoms, 5×5×5 k-mesh): 30 s (bands at 1 k-point) and 91 s (bands at 5 k-points) on 16 vCPUs (Intel Xeon).", "r²SCAN+rVV10 single point with independent-particle optics (8 atoms, 128 k-points, 101 bands, k·p interpolation between the k-points): 37 s on 4 vCPUs (Intel Xeon).", "r²SCAN+rVV10 single point with independent-particle optics (8 atoms, 128 k-points, 1 k-point for the optics, 13 empty bands): 19 s on 4 vCPUs (Intel Xeon).", "Together these used 36 vCPU-minutes."]}}